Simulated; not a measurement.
{"material": "PdGa on AlGaN₂(10-10)", "family": "contacts to nitride semiconductors", "design": {"semiconductor": "AlGaN2", "face": "(10-10)", "contact": "PdGa"}, "name": "PdGa on AlGaN₂(10-10)", "semiconductor": "AlGaN2", "semiconductor_face": "(10-10)", "contact": "PdGa", "contact_structure": "relaxed from COD 8103055", "contact_space_group": "P2_13", "spin": "none, so any magnetic order is left out", "terminating_element": null, "segregated_element": null, "method": "Periodic cells of alternating semiconductor and contact, each with two interfaces and its own orientation of the contact, which takes the strain. The learned potential PET-MAD chose each cell's endings and arrangement. Our DFT code then relaxed all but the semiconductor's middle in r²SCAN (PAW, 480 eV). A barrier joins r²SCAN's Fermi level to the bulk's HSE06 band edges through the electrostatic potential in that middle, with spin–orbit coupling in the valence edge. It is the named face's, and the interface energy is the mean of that face's and the opposite one's. The interface energy is against the bulk semiconductor and the strained contact, whose strain energy is the learned potential's, at the chemical potentials given, which are in the middle of any range that is left free, and against the pure element for any added atoms. That with no reservoir has each cell at the potentials that favour it least, of those that the two crystals allow with the difference between the two mixed elements held as given. A relaxation has settled once its forces are under 0.12 eV/Å and the next step promises under 0.03 eV, or once they are under 0.35 eV/Å and two steps have gained under 0.03 eV.", "check_against_measurements": {"summary": "This method failed its comparison with measurements on such contacts. Against published electron barriers of 13 contacts on GaN and AlN, it was 1.16 eV off (root mean square), though studies of n-type and p-type layers differ by more than that among themselves. Within one study, the difference between two contacts was 1.00 eV off, which is worse than the 0.42 eV of predicting none. AlGaN₂, BN, most compounds and interface energies are unchecked. That comparison came before the search was made to favour stoichiometric faces, and a rerun of most of its cases was still worse than predicting none. The calculated gaps of GaN and AlN are 3.15 and 5.61 eV, against a measured 3.43 (Liu et al., MRS Proceedings) and 6.02 (Physical Review B 82, 075208, 2010). So these values are this method's, and aren't known to be a real contact's.", "properties": {}}, "notes": ["this face is nonpolar, but the ordered crystal's two sides differ, so the barrier is one side's, and is rough, as the potential's slope in the semiconductor's middle is followed in a straight line to the face", "every interface is clean and at 0 K; the search lets the outer 3 to 4 Å of each crystal mix, which for a reactive metal can take up most or all of the contact, as that may be only 11 Å thick", "the search is short and can miss the lowest arrangement, and the barriers have no image lowering or band bending", "the k-mesh is shifted to leave out the zone's centre, so states at a band's very edge aren't sampled; a negative barrier means that the Fermi level lies in the band, and its size is rough", "VASP supplied the band edges' small steps from the k-mesh to the true extrema, and the spin–orbit shift", "the two mixed elements' chemical potentials differ as the energies of formation of AlN and GaN do, or as nearly as the contact allows", "in choosing the cells, any more or less N than a stoichiometric face has was priced at whichever end of the semiconductor's range of chemical potentials favours it least", "AlGaN₂ is an ordered crystal, which stands for the alloy with equal parts"], "electron_barrier_eV": 2.13, "hole_barrier_eV": 2.05, "hse06_band_gap_eV": 4.18, "interface_energy_J_per_m2": 1.78, "interface_energy_with_no_reservoir_J_per_m2": 1.84, "values_are": "means over the cells", "cells_without_a_result": 0, "barrier_standard_error_eV": 0.19, "barrier_standard_error_is": "from the 0.27 eV by which such a contact's cells usually scatter", "chemical_potentials_against_the_elements_eV": {"Al": -2.6, "Ga": -0.65, "N": -0.65, "Pd": -0.68}, "cells": [{"contact_face": "(100)", "contact_strains_percent": [3.9, -3.8], "area_angstrom2": 48.1, "formula": "Al27Ga51N54Pd24", "electron_barrier_eV": 2.1, "hole_barrier_eV": 2.08, "interface_energy_J_per_m2": 1.71, "rough_electron_barrier_at_the_opposite_face_eV": 1.82, "k_mesh": [6, 4, 1], "largest_force_eV_per_angstrom": 0.088, "relaxation_settled": true, "thickest_mixed_layer_angstrom": 0.0, "contact_atoms": 48, "contact_atoms_over_3.6_angstrom_from_the_semiconductors": 32, "structure_from_the_learned_potential": {"lattice_angstrom": [[0.0, 5.098, 0.0], [-9.436, 0.0, 0.0], [-2.357, 0.032, 39.527]], "species": ["Ga", "Ga", "Pd", "Pd", "Ga", "Ga", "Pd", "Pd", "Pd", "Pd", "Ga", "Ga", "Al", "Al", "N", "N", "N", "Al", "Ga", "N", "N", "N", "Ga", "Ga", "N", "Al", "Al", "Al", "N", "N", "N", "N", "N", "Ga", "Ga", "Ga", "Al", "N", "Al", "N", "Al", "N", "Ga", "N", "Ga", "N", "Ga", "N", "Al", "N", "Al", "N", "Al", "N", "Ga", "N", "Ga", "N", "Ga", "N", "Al", "N", "Al", "N", "Al", "N", "Ga", "N", "Ga", "N", "Ga", "N", "Al", "N", "Al", "N", "Al", "N", "Ga", "N", "Ga", "N", "Ga", "N", "Al", "N", "Al", "N", "Al", "N", "Ga", "N", "Ga", "N", "Ga", "N", "Al", "Al", "Al", "N", "N", "N", "N", "N", "Ga", "Ga", "N", "Ga", "Al", "Al", "N", "N", "Al", "N", "N", "N", "N", "Ga", "Ga", "Ga", "Ga", "Ga", "Pd", "Pd", "Pd", "Pd", "Ga", "Ga", "Pd", "Pd", "Ga", "Ga", "Ga", "Ga", "Pd", "Pd", "Pd", "Pd", "Ga", "Ga", "Ga", "Ga", "Pd", "Pd", "Pd", "Pd", "Ga", "Ga", "Ga", "Ga", "Pd", "Pd", "Pd", "Pd", "Ga", "Ga"], "cartesian_positions_angstrom": [[-5.643, 1.736, -15.735], [-0.846, 1.737, -15.612], [-3.242, 2.77, -15.647], [-7.969, 2.854, -15.561], [-4.727, 4.233, -14.145], [-9.412, 4.4, -14.006], [-2.304, 0.193, -13.995], [-7.047, 0.213, -13.974], [-4.665, 1.555, -13.411], [-9.416, 1.86, -13.193], [-6.905, 2.724, -13.182], [-2.422, 2.752, -13.178], [-3.112, 5.092, -11.378], [-6.319, 5.102, -11.375], [-3.091, 3.209, -11.372], [-6.348, 3.222, -11.353], [-9.434, 3.209, -11.331], [-9.439, 5.09, -11.269], [-4.718, 2.544, -10.528], [-4.714, 0.574, -10.509], [-7.855, 0.592, -10.42], [-1.583, 0.584, -10.416], [-1.544, 2.542, -10.401], [-7.892, 2.55, -10.398], [-4.718, 3.2, -8.694], [-4.716, 5.097, -8.643], [-7.856, 5.099, -8.591], [-1.58, 5.096, -8.59], [-1.572, 3.208, -8.603], [-7.867, 3.211, -8.6], [-6.276, 0.581, -7.728], [-3.16, 0.58, -7.726], [-9.437, 0.581, -7.712], [-3.16, 2.545, -7.724], [-6.276, 2.547, -7.725], [-0.001, 2.543, -7.692], [-6.286, 0.009, -5.898], [-6.287, 3.21, -5.914], [-3.149, 0.008, -5.897], [-3.15, 3.21, -5.914], [-9.436, 0.008, -5.887], [-9.437, 3.214, -5.894], [-7.864, 2.55, -4.994], [-7.864, 0.584, -4.994], [-4.718, 2.55, -4.994], [-4.718, 0.584, -4.994], [-1.573, 2.55, -4.994], [-1.573, 0.584, -4.994], [-4.718, 0.012, -3.178], [-4.718, 3.217, -3.178], [-1.573, 0.012, -3.178], [-1.573, 3.217, -3.178], [-7.864, 0.012, -3.178], [-7.864, 3.217, -3.178], [-6.291, 2.55, -2.27], [-6.291, 0.584, -2.27], [-3.145, 2.55, -2.27], [-3.145, 0.584, -2.27], [-9.436, 2.55, -2.27], [-9.436, 0.584, -2.27], [-3.145, 0.012, -0.454], [-3.145, 3.217, -0.454], [-9.436, 0.012, -0.454], [-9.436, 3.217, -0.454], [-6.291, 0.012, -0.454], [-6.291, 3.217, -0.454], [-4.718, 2.55, 0.454], [-4.718, 0.584, 0.454], [-1.573, 2.55, 0.454], [-1.573, 0.584, 0.454], [-7.864, 2.55, 0.454], [-7.864, 0.584, 0.454], [-1.573, 0.012, 2.27], [-1.573, 3.217, 2.27], [-7.864, 0.012, 2.27], [-7.864, 3.217, 2.27], [-4.718, 0.012, 2.27], [-4.718, 3.217, 2.27], [-3.145, 2.55, 3.178], [-3.145, 0.584, 3.178], [-9.436, 2.55, 3.178], [-9.436, 0.584, 3.178], [-6.291, 2.55, 3.178], [-6.291, 0.584, 3.178], [-9.436, 0.012, 4.994], [-9.436, 3.217, 4.994], [-6.291, 0.012, 4.994], [-6.291, 3.217, 4.994], [-3.145, 0.012, 4.994], [-3.145, 3.217, 4.994], [-1.577, 2.554, 5.904], [-1.578, 0.588, 5.905], [-7.863, 2.552, 5.894], [-7.864, 0.59, 5.887], [-4.714, 2.553, 5.902], [-4.714, 0.588, 5.904], [-7.863, 5.111, 7.685], [-4.704, 5.112, 7.712], [-1.585, 5.114, 7.714], [-7.863, 3.216, 7.721], [-4.701, 3.218, 7.732], [-1.589, 3.219, 7.736], [0.0, 0.593, 8.577], [-6.29, 0.59, 8.579], [-6.28, 2.547, 8.607], [-0.008, 2.55, 8.61], [-3.147, 0.585, 8.664], [-3.146, 2.552, 8.667], [-9.412, 5.122, 10.369], [-6.313, 5.114, 10.369], [-6.276, 3.228, 10.437], [-0.007, 3.237, 10.443], [-3.147, 5.122, 10.489], [-3.148, 3.224, 10.536], [-7.864, 0.621, 11.222], [-1.518, 0.634, 11.272], [-4.773, 0.619, 11.297], [-7.856, 2.555, 11.306], [-1.543, 2.588, 11.436], [-4.75, 2.579, 11.443], [-5.459, 0.255, 13.127], [-0.987, 0.224, 13.131], [-7.9, 4.479, 13.172], [-3.228, 4.181, 13.422], [-0.856, 2.805, 13.99], [-5.581, 2.78, 14.004], [-7.918, 1.894, 14.0], [-3.163, 1.722, 14.137], [-9.369, 0.328, 15.53], [-4.665, 0.259, 15.635], [-7.053, 4.324, 15.591], [-2.259, 4.324, 15.735], [-4.692, 2.802, 16.507], [-9.393, 2.804, 16.495], [-6.997, 1.764, 16.537], [-2.281, 1.786, 16.604], [-7.973, 4.323, 18.01], [-3.258, 4.317, 18.078], [-5.583, 0.258, 18.097], [-0.849, 0.254, 18.084], [-7.942, 1.814, 18.937], [-3.218, 1.81, 18.997], [-5.617, 2.838, 19.019], [-0.898, 2.849, 19.034], [-4.641, 0.291, 20.498], [-9.359, 0.302, 20.476], [-7.04, 4.358, 20.52], [-2.314, 4.364, 20.579], [-4.679, 2.808, 21.42], [-9.408, 2.806, 21.426], [-7.002, 1.766, 21.441], [-2.285, 1.778, 21.497], [-7.981, 4.333, 22.914], [-3.265, 4.31, 22.978], [-5.57, 0.252, 23.02], [-0.864, 0.264, 23.022]]}, "structure_relaxed_in_r2scan": {"lattice_angstrom": [[0.0, 5.098, 0.0], [-9.436, 0.0, 0.0], [-2.334, 0.028, 39.558]], "species": ["Ga", "Ga", "Pd", "Pd", "Ga", "Ga", "Pd", "Pd", "Pd", "Pd", "Ga", "Ga", "Al", "Al", "N", "N", "N", "Al", "Ga", "N", "N", "N", "Ga", "Ga", "N", "Al", "Al", "Al", "N", "N", "N", "N", "N", "Ga", "Ga", "Ga", "Al", "N", "Al", "N", "Al", "N", "Ga", "N", "Ga", "N", "Ga", "N", "Al", "N", "Al", "N", "Al", "N", "Ga", "N", "Ga", "N", "Ga", "N", "Al", "N", "Al", "N", "Al", "N", "Ga", "N", "Ga", "N", "Ga", "N", "Al", "N", "Al", "N", "Al", "N", "Ga", "N", "Ga", "N", "Ga", "N", "Al", "N", "Al", "N", "Al", "N", "Ga", "N", "Ga", "N", "Ga", "N", "Al", "Al", "Al", "N", "N", "N", "N", "N", "Ga", "Ga", "N", "Ga", "Al", "Al", "N", "N", "Al", "N", "N", "N", "N", "Ga", "Ga", "Ga", "Ga", "Ga", "Pd", "Pd", "Pd", "Pd", "Ga", "Ga", "Pd", "Pd", "Ga", "Ga", "Ga", "Ga", "Pd", "Pd", "Pd", "Pd", "Ga", "Ga", "Ga", "Ga", "Pd", "Pd", "Pd", "Pd", "Ga", "Ga", "Ga", "Ga", "Pd", "Pd", "Pd", "Pd", "Ga", "Ga"], "cartesian_positions_angstrom": [[-5.648, 1.755, -15.738], [-0.871, 1.75, -15.643], [-3.28, 2.792, -15.632], [-7.99, 2.877, -15.522], [-4.745, 4.251, -14.173], [-9.43, 4.466, -14.052], [-2.315, 0.237, -14.044], [-7.047, 0.239, -14.027], [-4.681, 1.52, -13.374], [-9.441, 1.889, -13.192], [-6.897, 2.753, -13.188], [-2.48, 2.771, -13.182], [-3.106, 5.103, -11.383], [-6.313, 5.108, -11.387], [-3.084, 3.22, -11.347], [-6.349, 3.223, -11.347], [-9.43, 3.22, -11.315], [-9.436, 5.096, -11.281], [-4.715, 2.546, -10.529], [-4.711, 0.578, -10.494], [-7.851, 0.591, -10.418], [-1.577, 0.59, -10.409], [-1.536, 2.551, -10.4], [-7.892, 2.551, -10.4], [-4.716, 3.201, -8.686], [-4.714, 5.098, -8.648], [-7.855, 5.1, -8.601], [-1.577, 5.1, -8.597], [-1.57, 3.211, -8.59], [-7.862, 3.211, -8.591], [-6.275, 0.581, -7.724], [-3.157, 0.581, -7.722], [-9.433, 0.583, -7.709], [-3.159, 2.544, -7.726], [-6.273, 2.545, -7.726], [0.002, 2.544, -7.692], [-6.286, 0.008, -5.901], [-6.286, 3.21, -5.911], [-3.15, 0.008, -5.9], [-3.15, 3.21, -5.911], [-9.436, 0.008, -5.891], [-9.436, 3.214, -5.89], [-7.864, 2.55, -4.994], [-7.864, 0.584, -4.994], [-4.718, 2.55, -4.994], [-4.718, 0.584, -4.994], [-1.573, 2.55, -4.994], [-1.573, 0.584, -4.994], [-4.718, 0.012, -3.178], [-4.718, 3.217, -3.178], [-1.573, 0.012, -3.178], [-1.573, 3.217, -3.178], [-7.864, 0.012, -3.178], [-7.864, 3.217, -3.178], [-6.291, 2.55, -2.27], [-6.291, 0.584, -2.27], [-3.145, 2.55, -2.27], [-3.145, 0.584, -2.27], [-9.436, 2.55, -2.27], [-9.436, 0.584, -2.27], [-3.145, 0.012, -0.454], [-3.145, 3.217, -0.454], [-9.436, 0.012, -0.454], [-9.436, 3.217, -0.454], [-6.291, 0.012, -0.454], [-6.291, 3.217, -0.454], [-4.718, 2.55, 0.454], [-4.718, 0.584, 0.454], [-1.573, 2.55, 0.454], [-1.573, 0.584, 0.454], [-7.864, 2.55, 0.454], [-7.864, 0.584, 0.454], [-1.573, 0.012, 2.27], [-1.573, 3.217, 2.27], [-7.864, 0.012, 2.27], [-7.864, 3.217, 2.27], [-4.718, 0.012, 2.27], [-4.718, 3.217, 2.27], [-3.145, 2.55, 3.178], [-3.145, 0.584, 3.178], [-9.436, 2.55, 3.178], [-9.436, 0.584, 3.178], [-6.291, 2.55, 3.178], [-6.291, 0.584, 3.178], [-9.436, 0.012, 4.994], [-9.436, 3.217, 4.994], [-6.291, 0.012, 4.994], [-6.291, 3.217, 4.994], [-3.145, 0.012, 4.994], [-3.145, 3.217, 4.994], [-1.577, 2.554, 5.908], [-1.578, 0.59, 5.899], [-7.864, 2.552, 5.9], [-7.864, 0.592, 5.882], [-4.714, 2.553, 5.906], [-4.714, 0.59, 5.898], [-7.867, 5.117, 7.685], [-4.71, 5.117, 7.712], [-1.588, 5.118, 7.713], [-7.869, 3.222, 7.72], [-4.706, 3.222, 7.729], [-1.593, 3.222, 7.733], [-0.004, 0.6, 8.569], [-6.294, 0.6, 8.567], [-6.286, 2.555, 8.616], [-0.013, 2.555, 8.621], [-3.15, 0.595, 8.65], [-3.152, 2.558, 8.672], [-9.417, 5.132, 10.37], [-6.323, 5.131, 10.368], [-6.284, 3.243, 10.432], [-0.02, 3.244, 10.444], [-3.153, 5.134, 10.481], [-3.156, 3.237, 10.525], [-7.872, 0.638, 11.212], [-1.523, 0.644, 11.265], [-4.78, 0.642, 11.268], [-7.865, 2.568, 11.325], [-1.556, 2.599, 11.456], [-4.761, 2.596, 11.458], [-5.39, 0.234, 13.118], [-0.988, 0.21, 13.121], [-7.871, 4.489, 13.16], [-3.203, 4.098, 13.372], [-0.851, 2.793, 14.022], [-5.564, 2.792, 14.033], [-7.892, 1.929, 14.024], [-3.139, 1.697, 14.154], [-9.351, 0.345, 15.479], [-4.63, 0.262, 15.607], [-7.033, 4.32, 15.602], [-2.252, 4.326, 15.718], [-4.677, 2.767, 16.531], [-9.39, 2.798, 16.516], [-6.98, 1.735, 16.558], [-2.247, 1.748, 16.632], [-7.957, 4.288, 17.991], [-3.25, 4.283, 18.047], [-5.558, 0.231, 18.087], [-0.812, 0.229, 18.077], [-7.922, 1.819, 18.953], [-3.201, 1.806, 19.008], [-5.606, 2.846, 19.049], [-0.902, 2.866, 19.063], [-4.634, 0.298, 20.484], [-9.336, 0.319, 20.463], [-7.037, 4.36, 20.524], [-2.316, 4.369, 20.573], [-4.683, 2.786, 21.445], [-9.423, 2.785, 21.448], [-6.991, 1.737, 21.482], [-2.28, 1.745, 21.528], [-7.99, 4.305, 22.904], [-3.255, 4.289, 22.971], [-5.559, 0.231, 23.008], [-0.845, 0.262, 23.012]]}}, {"contact_face": "(100)", "contact_strains_percent": [3.9, -3.8], "area_angstrom2": 48.1, "formula": "Al27Ga54N54Pd28", "electron_barrier_eV": 2.15, "hole_barrier_eV": 2.03, "interface_energy_J_per_m2": 1.86, "rough_electron_barrier_at_the_opposite_face_eV": 1.56, "k_mesh": [6, 4, 1], "largest_force_eV_per_angstrom": 0.11, "relaxation_settled": true, "thickest_mixed_layer_angstrom": 0.0, "contact_atoms": 55, "contact_atoms_over_3.6_angstrom_from_the_semiconductors": 41, "structure_from_the_learned_potential": {"lattice_angstrom": [[0.0, 5.098, 0.0], [-9.436, 0.0, 0.0], [-0.869, 0.376, 42.175]], "species": ["Ga", "Ga", "Pd", "Pd", "Pd", "Pd", "Ga", "Pd", "Pd", "Ga", "Ga", "Ga", "N", "Al", "N", "Al", "N", "Al", "Ga", "N", "N", "N", "Ga", "Ga", "N", "Al", "Al", "N", "Al", "N", "N", "N", "N", "Ga", "Ga", "Ga", "Al", "N", "Al", "N", "Al", "N", "Ga", "N", "Ga", "N", "Ga", "N", "Al", "N", "Al", "N", "Al", "N", "Ga", "N", "Ga", "N", "Ga", "N", "Al", "N", "Al", "N", "Al", "N", "Ga", "N", "Ga", "N", "Ga", "N", "Al", "N", "Al", "N", "Al", "N", "Ga", "N", "Ga", "N", "Ga", "N", "Al", "N", "Al", "N", "Al", "N", "Ga", "N", "Ga", "N", "Ga", "N", "Al", "Al", "Al", "N", "N", "N", "N", "N", "N", "Ga", "Ga", "Ga", "Al", "Al", "Al", "N", "N", "N", "N", "N", "N", "Ga", "Ga", "Ga", "Ga", "Ga", "Ga", "Pd", "Pd", "Pd", "Pd", "Pd", "Pd", "Ga", "Ga", "Ga", "Ga", "Pd", "Pd", "Pd", "Pd", "Ga", "Ga", "Ga", "Ga", "Pd", "Pd", "Pd", "Pd", "Ga", "Ga", "Ga", "Ga", "Pd", "Pd", "Pd", "Pd", "Ga", "Ga", "Ga", "Ga", "Pd", "Pd", "Pd", "Pd", "Ga", "Ga"], "cartesian_positions_angstrom": [[-9.283, 0.456, -16.007], [-4.459, 0.522, -15.946], [-0.725, 3.029, -15.798], [-5.366, 3.044, -15.718], [-7.814, 4.115, -14.45], [-3.021, 4.265, -14.325], [-7.725, 1.525, -14.051], [-0.851, 0.701, -13.681], [-5.383, 0.66, -13.608], [-0.433, 3.176, -13.261], [-5.76, 3.192, -13.205], [-3.115, 2.044, -13.2], [-3.15, 3.113, -11.408], [-3.157, 4.997, -11.376], [-0.046, 3.267, -11.337], [-0.041, 5.142, -11.303], [-6.236, 3.263, -11.302], [-6.256, 5.135, -11.267], [-7.866, 2.589, -10.522], [-7.872, 0.626, -10.488], [-1.619, 0.57, -10.43], [-4.676, 0.568, -10.403], [-1.594, 2.528, -10.427], [-4.69, 2.522, -10.404], [-7.865, 3.219, -8.682], [-7.867, 5.112, -8.625], [-1.585, 5.09, -8.594], [-1.583, 3.202, -8.628], [-4.705, 5.087, -8.578], [-4.706, 3.201, -8.61], [-6.297, 0.583, -7.731], [-0.0, 0.584, -7.734], [-3.142, 0.576, -7.697], [-9.428, 2.553, -7.73], [-6.303, 2.551, -7.726], [-3.142, 2.536, -7.692], [-6.293, 0.009, -5.897], [-6.294, 3.211, -5.916], [-3.144, 0.004, -5.88], [-3.145, 3.211, -5.897], [-9.435, 0.01, -5.898], [-9.434, 3.211, -5.918], [-7.864, 2.55, -4.994], [-7.864, 0.584, -4.994], [-4.718, 2.55, -4.994], [-4.718, 0.584, -4.994], [-1.573, 2.55, -4.994], [-1.573, 0.584, -4.994], [-4.718, 0.012, -3.178], [-4.718, 3.217, -3.178], [-1.573, 0.012, -3.178], [-1.573, 3.217, -3.178], [-7.864, 0.012, -3.178], [-7.864, 3.217, -3.178], [-6.291, 2.55, -2.27], [-6.291, 0.584, -2.27], [-3.145, 2.55, -2.27], [-3.145, 0.584, -2.27], [-9.436, 2.55, -2.27], [-9.436, 0.584, -2.27], [-3.145, 0.012, -0.454], [-3.145, 3.217, -0.454], [-9.436, 0.012, -0.454], [-9.436, 3.217, -0.454], [-6.291, 0.012, -0.454], [-6.291, 3.217, -0.454], [-4.718, 2.55, 0.454], [-4.718, 0.584, 0.454], [-1.573, 2.55, 0.454], [-1.573, 0.584, 0.454], [-7.864, 2.55, 0.454], [-7.864, 0.584, 0.454], [-1.573, 0.012, 2.27], [-1.573, 3.217, 2.27], [-7.864, 0.012, 2.27], [-7.864, 3.217, 2.27], [-4.718, 0.012, 2.27], [-4.718, 3.217, 2.27], [-3.145, 2.55, 3.178], [-3.145, 0.584, 3.178], [-9.436, 2.55, 3.178], [-9.436, 0.584, 3.178], [-6.291, 2.55, 3.178], [-6.291, 0.584, 3.178], [-9.436, 0.012, 4.994], [-9.436, 3.217, 4.994], [-6.291, 0.012, 4.994], [-6.291, 3.217, 4.994], [-3.145, 0.012, 4.994], [-3.145, 3.217, 4.994], [-1.573, 2.552, 5.9], [-1.574, 0.589, 5.899], [-7.862, 2.556, 5.906], [-7.864, 0.591, 5.901], [-4.717, 2.551, 5.898], [-4.719, 0.588, 5.898], [-4.718, 5.107, 7.702], [-1.577, 5.112, 7.703], [-7.862, 5.12, 7.706], [-4.712, 3.214, 7.722], [-1.576, 3.218, 7.727], [-7.858, 3.222, 7.74], [-0.005, 0.602, 8.601], [-6.287, 0.593, 8.609], [-3.151, 0.576, 8.612], [-0.005, 2.564, 8.628], [-3.145, 2.535, 8.628], [-6.274, 2.555, 8.633], [-0.011, 5.149, 10.401], [-6.285, 5.13, 10.411], [-3.155, 5.081, 10.41], [-0.015, 3.266, 10.465], [-3.143, 3.193, 10.464], [-6.234, 3.24, 10.474], [-7.87, 0.71, 11.208], [-1.587, 0.61, 11.257], [-4.721, 0.559, 11.306], [-7.854, 2.68, 11.338], [-1.558, 2.565, 11.426], [-4.682, 2.499, 11.462], [-7.926, 0.693, 13.14], [-4.839, 4.846, 13.145], [-1.674, 0.14, 13.154], [-2.953, 3.172, 13.528], [-7.3, 3.499, 13.681], [-0.452, 2.134, 14.056], [-5.343, 1.898, 14.21], [-3.003, 0.715, 15.326], [-7.713, 0.954, 15.606], [-8.689, 3.61, 15.69], [-3.981, 3.386, 15.745], [-0.738, 0.976, 16.376], [-5.391, 0.891, 16.503], [-1.62, 3.472, 16.599], [-6.342, 3.486, 16.658], [-8.688, 4.605, 18.025], [-3.951, 4.528, 18.029], [-7.764, 1.932, 18.038], [-3.021, 1.841, 17.964], [-1.551, 4.469, 18.991], [-6.275, 4.472, 19.03], [-0.642, 1.99, 19.016], [-5.337, 1.972, 19.025], [-7.719, 0.951, 20.462], [-3.001, 0.922, 20.442], [-8.631, 3.552, 20.475], [-3.914, 3.529, 20.487], [-0.688, 0.991, 21.438], [-5.402, 0.991, 21.454], [-1.596, 3.483, 21.466], [-6.319, 3.482, 21.491], [-8.68, 4.535, 22.909], [-3.974, 4.522, 22.908], [-7.752, 1.908, 22.935], [-3.057, 1.924, 22.895], [-1.576, 4.421, 23.895], [-6.278, 4.456, 23.944], [-0.635, 2.002, 23.894], [-5.358, 2.011, 23.92], [-7.705, 0.955, 25.372], [-2.998, 0.935, 25.262], [-8.558, 3.469, 25.393], [-3.885, 3.478, 25.495]]}, "structure_relaxed_in_r2scan": {"lattice_angstrom": [[0.0, 5.098, 0.0], [-9.436, 0.0, 0.0], [-0.856, 0.331, 42.185]], "species": ["Ga", "Ga", "Pd", "Pd", "Pd", "Pd", "Ga", "Pd", "Pd", "Ga", "Ga", "Ga", "N", "Al", "N", "Al", "N", "Al", "Ga", "N", "N", "N", "Ga", "Ga", "N", "Al", "Al", "N", "Al", "N", "N", "N", "N", "Ga", "Ga", "Ga", "Al", "N", "Al", "N", "Al", "N", "Ga", "N", "Ga", "N", "Ga", "N", "Al", "N", "Al", "N", "Al", "N", "Ga", "N", "Ga", "N", "Ga", "N", "Al", "N", "Al", "N", "Al", "N", "Ga", "N", "Ga", "N", "Ga", "N", "Al", "N", "Al", "N", "Al", "N", "Ga", "N", "Ga", "N", "Ga", "N", "Al", "N", "Al", "N", "Al", "N", "Ga", "N", "Ga", "N", "Ga", "N", "Al", "Al", "Al", "N", "N", "N", "N", "N", "N", "Ga", "Ga", "Ga", "Al", "Al", "Al", "N", "N", "N", "N", "N", "N", "Ga", "Ga", "Ga", "Ga", "Ga", "Ga", "Pd", "Pd", "Pd", "Pd", "Pd", "Pd", "Ga", "Ga", "Ga", "Ga", "Pd", "Pd", "Pd", "Pd", "Ga", "Ga", "Ga", "Ga", "Pd", "Pd", "Pd", "Pd", "Ga", "Ga", "Ga", "Ga", "Pd", "Pd", "Pd", "Pd", "Ga", "Ga", "Ga", "Ga", "Pd", "Pd", "Pd", "Pd", "Ga", "Ga"], "cartesian_positions_angstrom": [[-9.262, 0.469, -16.043], [-4.446, 0.522, -15.974], [-0.724, 3.037, -15.77], [-5.347, 3.042, -15.692], [-7.816, 4.158, -14.437], [-3.026, 4.264, -14.343], [-7.745, 1.571, -14.122], [-0.863, 0.707, -13.708], [-5.412, 0.64, -13.651], [-0.434, 3.195, -13.262], [-5.821, 3.161, -13.203], [-3.14, 2.052, -13.197], [-3.151, 3.124, -11.386], [-3.149, 5.009, -11.358], [-0.047, 3.268, -11.335], [-0.044, 5.149, -11.331], [-6.232, 3.263, -11.294], [-6.251, 5.142, -11.303], [-7.865, 2.585, -10.527], [-7.87, 0.623, -10.491], [-1.61, 0.574, -10.413], [-4.678, 0.571, -10.396], [-1.592, 2.532, -10.427], [-4.691, 2.525, -10.4], [-7.865, 3.216, -8.677], [-7.867, 5.112, -8.643], [-1.58, 5.092, -8.597], [-1.58, 3.202, -8.616], [-4.708, 5.09, -8.586], [-4.707, 3.201, -8.597], [-6.3, 0.582, -7.727], [0.005, 0.583, -7.727], [-3.142, 0.576, -7.692], [-9.426, 2.549, -7.731], [-6.304, 2.549, -7.729], [-3.141, 2.534, -7.692], [-6.294, 0.009, -5.9], [-6.294, 3.21, -5.913], [-3.144, 0.004, -5.882], [-3.144, 3.211, -5.892], [-9.434, 0.009, -5.9], [-9.434, 3.21, -5.915], [-7.864, 2.55, -4.994], [-7.864, 0.584, -4.994], [-4.718, 2.55, -4.994], [-4.718, 0.584, -4.994], [-1.573, 2.55, -4.994], [-1.573, 0.584, -4.994], [-4.718, 0.012, -3.178], [-4.718, 3.217, -3.178], [-1.573, 0.012, -3.178], [-1.573, 3.217, -3.178], [-7.864, 0.012, -3.178], [-7.864, 3.217, -3.178], [-6.291, 2.55, -2.27], [-6.291, 0.584, -2.27], [-3.145, 2.55, -2.27], [-3.145, 0.584, -2.27], [-9.436, 2.55, -2.27], [-9.436, 0.584, -2.27], [-3.145, 0.012, -0.454], [-3.145, 3.217, -0.454], [-9.436, 0.012, -0.454], [-9.436, 3.217, -0.454], [-6.291, 0.012, -0.454], [-6.291, 3.217, -0.454], [-4.718, 2.55, 0.454], [-4.718, 0.584, 0.454], [-1.573, 2.55, 0.454], [-1.573, 0.584, 0.454], [-7.864, 2.55, 0.454], [-7.864, 0.584, 0.454], [-1.573, 0.012, 2.27], [-1.573, 3.217, 2.27], [-7.864, 0.012, 2.27], [-7.864, 3.217, 2.27], [-4.718, 0.012, 2.27], [-4.718, 3.217, 2.27], [-3.145, 2.55, 3.178], [-3.145, 0.584, 3.178], [-9.436, 2.55, 3.178], [-9.436, 0.584, 3.178], [-6.291, 2.55, 3.178], [-6.291, 0.584, 3.178], [-9.436, 0.012, 4.994], [-9.436, 3.217, 4.994], [-6.291, 0.012, 4.994], [-6.291, 3.217, 4.994], [-3.145, 0.012, 4.994], [-3.145, 3.217, 4.994], [-1.573, 2.552, 5.905], [-1.575, 0.59, 5.892], [-7.864, 2.556, 5.909], [-7.864, 0.592, 5.893], [-4.718, 2.55, 5.9], [-4.719, 0.589, 5.89], [-4.723, 5.108, 7.698], [-1.582, 5.114, 7.702], [-7.866, 5.123, 7.704], [-4.716, 3.215, 7.716], [-1.578, 3.219, 7.726], [-7.864, 3.226, 7.735], [-0.009, 0.608, 8.586], [-6.291, 0.599, 8.596], [-3.158, 0.581, 8.599], [-0.007, 2.567, 8.642], [-3.15, 2.539, 8.635], [-6.282, 2.559, 8.635], [-0.022, 5.159, 10.391], [-6.295, 5.137, 10.404], [-3.165, 5.087, 10.403], [-0.021, 3.274, 10.47], [-3.157, 3.199, 10.458], [-6.241, 3.245, 10.46], [-7.879, 0.719, 11.195], [-1.598, 0.622, 11.231], [-4.732, 0.566, 11.303], [-7.853, 2.694, 11.362], [-1.57, 2.584, 11.461], [-4.693, 2.51, 11.468], [-7.98, 0.676, 13.125], [-4.856, 4.81, 13.132], [-1.665, 0.161, 13.128], [-2.932, 3.198, 13.562], [-7.275, 3.507, 13.713], [-0.443, 2.129, 14.054], [-5.323, 1.888, 14.182], [-2.989, 0.687, 15.31], [-7.697, 0.936, 15.58], [-8.679, 3.581, 15.72], [-3.969, 3.357, 15.767], [-0.742, 0.97, 16.374], [-5.391, 0.896, 16.48], [-1.612, 3.464, 16.602], [-6.336, 3.473, 16.658], [-8.691, 4.636, 18.008], [-3.952, 4.568, 18.003], [-7.736, 1.938, 18.063], [-2.998, 1.868, 18.014], [-1.542, 4.49, 18.986], [-6.266, 4.476, 19.019], [-0.607, 2.038, 19.03], [-5.306, 2.003, 19.042], [-7.697, 0.93, 20.464], [-2.98, 0.906, 20.445], [-8.624, 3.558, 20.514], [-3.898, 3.535, 20.508], [-0.669, 1.0, 21.427], [-5.386, 0.988, 21.436], [-1.599, 3.467, 21.489], [-6.312, 3.455, 21.503], [-8.685, 4.576, 22.923], [-3.984, 4.55, 22.914], [-7.731, 1.92, 22.97], [-3.032, 1.923, 22.93], [-1.57, 4.423, 23.885], [-6.276, 4.441, 23.93], [-0.609, 2.03, 23.925], [-5.323, 2.017, 23.954], [-7.668, 0.92, 25.392], [-2.97, 0.906, 25.295], [-8.52, 3.463, 25.398], [-3.856, 3.474, 25.486]]}}], "notes_on_the_results": {"notes": ["the search could add or remove atoms at the chemical potentials given, as if from a reservoir, and the interface energy includes what that gained; had the two crystals been their only source, with pure elements left over or the alloy's proportions shifted, the same cells would give 1.84 J/m², or less if those elements reacted in turn"]}, "run_times": ["structure search with the learned potential PET-MAD, 2 runs (156 to 163 atoms): 625 to 712 s each on 16 vCPUs (AMD EPYC).", "r²SCAN relaxation in our DFT code, 2 runs (156 to 163 atoms): 416 to 447 s each on 16 vCPUs (Intel Xeon).", "r²SCAN single point in our DFT code (156 atoms): 2,408 s on 16 vCPUs (Intel Xeon).", "r²SCAN single point in our DFT code (163 atoms): 957 s on 16 vCPUs (Intel Xeon)."]}